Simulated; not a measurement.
{"formula": "La5Ir3Ga2", "space_group": "I2_13", "property": "relaxed structure and formation energy", "method": {"name": "r²SCAN", "program": "our DFT code", "known_error": "On alloys and other crystals with few anions or none in our tests, it missed measured formation enthalpies by 0.05 eV per atom and volumes by 1.5% on average. Its competing phases and elements may have used any of our builds. Put on one zero, their energies agreed within 0.13 meV per atom in nine of ten, but about one magnetic run in fifty ended in another state."}, "notes": ["A learned potential took the relaxation's first steps, and DFT finished it. No distortion of lower symmetry was looked for, except any that an order of spins or orbitals brings, so the crystal may be unstable against one.", "The values with spin–orbit coupling rest on a further run, with no atom moved. All the others leave it out. In our tests on six compounds, our DFT code and VASP differed by 0.01 eV per atom on average in the coupling's effect on the formation energy.", "The hull is built from a list of measured and predicted phases of these elements, in the same method. Most of those were relaxed by a learned potential and then loosely by DFT, which in a few left the potential's cell as it was.", "In our tests the cohesive energies of 22 transition metals missed by 0.4 eV per atom on average, and a compound carries its elements' errors in proportion.", "The states at the Fermi level are averaged over about 0.1 eV.", "A label such as La1 counts that element's sites, in the structure's order.", "The formation energy is relative to double hcp La, fcc Ir and α-Ga.", "Our list of phases has no other structure of this formula, so none was compared."], "values": {"formation_energy_eV_per_atom": -0.796, "energy_above_hull_meV_per_atom": 0, "cohesive_energy_eV_per_atom": 5.47, "band_gap_eV": 0.0, "states_at_fermi_level_per_eV_per_atom": 1.12, "unenhanced_sommerfeld_coefficient_mJ_per_K2_per_mol_of_atoms": 2.63, "density_g_per_cm3": 9.44, "volume_Å3_per_atom": 24.83, "magnetic_order": "none", "formation_energy_with_spin_orbit_eV_per_atom": -0.783, "band_gap_with_spin_orbit_eV": 0.0, "states_at_fermi_level_with_spin_orbit_per_eV_per_atom": 1.01, "dimensions_of_bonding": 3, "is_polar": false, "nearest_neighbours_Å": {"Ir–Ga": 2.69, "La–Ir": 2.85}, "neighbours": {"La1": "3 Ir at 2.97 Å, 1 Ga at 3.31 Å and 9 La (3 at 3.55, 3 at 3.72 and 3 at 3.80 Å)", "La2": "4 Ir (2 at 2.85 and 2 at 3.37 Å, the nearest two 155° apart), 4 Ga (2 at 3.29 and 2 at 3.35 Å) and 8 La (2 at 3.72, 2 at 3.80 and 4 at 4.03 Å)", "Ir": "2 Ga at 2.69 Å and 6 La (2 at 2.85, 2 at 2.97 and 2 at 3.37 Å)", "Ga": "3 Ir at 2.69 Å and 7 La (3 at 3.29, 1 at 3.31 and 3 at 3.35 Å)"}, "lowest_mixture_of_other_formulas": [{"formula": "La3Ir2Ga2", "space_group": "Pbcm", "share_of_atoms": 0.525, "formation_energy_eV_per_atom": -0.826, "structure_is_from": "Alexandria"}, {"formula": "La5Ir3", "space_group": "P4/ncc", "share_of_atoms": 0.4, "formation_energy_eV_per_atom": -0.729, "structure_is_from": "the Materials Project"}, {"formula": "LaGa2", "space_group": "P6/mmm", "share_of_atoms": 0.075, "formation_energy_eV_per_atom": -0.819, "structure_is_from": "the Materials Project"}], "energy_above_that_mixture_meV_per_atom": -9}, "structure": {"cell": {"a": 9.977}, "sites": [["La", "8a", 0.111, 0.111, 0.111], ["La", "12b", 0.4387, 0, 0.25], ["Ir", "12b", 0.8727, 0, 0.25], ["Ga", "8a", 0.3025, 0.3025, 0.3025]], "relaxed_in": "r²SCAN", "before_relaxation": {"source": "a guess, made by putting other elements into another crystal's structure, and relaxing or resizing it with learned potentials", "space_group": "I2_13", "cell": {"a": 9.943}, "sites": [["La", "8a", 0.1097, 0.1097, 0.1097], ["La", "12b", 0.4423, 0, 0.25], ["Ir", "12b", 0.8737, 0, 0.25], ["Ga", "8a", 0.2975, 0.2975, 0.2975]]}}, "notes_on_the_results": {"notes": ["The relaxed crystal is itself among the listed phases, one built by analogy with a form of La₅Ru₃Al₂.", "No lower state came from starting with parallel or opposed spins."]}, "run_times": {"relaxation_and_ground_state": ["The learned potential PET-MAD, first guess at the structure, which DFT may not use (20 atoms): 12 s on 4 vCPUs (Intel Xeon).", "Our DFT code, r²SCAN single point, 9 runs (20 atoms): from 25 s (4×4×4 k-mesh, light settings) to 2.8 min (3×3×3 k-mesh, spin-polarised) on 4 vCPUs (Intel Xeon), summing to 12 min.", "Our DFT code, r²SCAN single point, 9 runs (20 atoms): from 25 s to 1.9 min (both of those: 4×4×4 k-mesh, spin-polarised, light settings) on 16 vCPUs (Intel Xeon), summing to 8.6 min.", "Our DFT code, r²SCAN relaxation (20 atoms, 5×5×5 k-mesh, 5 steps): 13 s on 16 vCPUs (AMD EPYC).", "Our DFT code, r²SCAN single point with band energies (20 atoms, 5×5×5 k-mesh, bands at 35 k-points): 41 s on 16 vCPUs (Intel Xeon).", "Our DFT code, r²SCAN single point with density of states (20 atoms, 32 k-points, 256-point k-mesh for the density of states): 20 s on 16 vCPUs (Intel Xeon).", "Our DFT code, r²SCAN+SOC single point with density of states (20 atoms, 32 k-points, 256-point k-mesh for the density of states): 44 s on 16 vCPUs (AMD EPYC).", "Together these used 3.6 vCPU-hours."]}}